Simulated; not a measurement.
{"formula": "K", "space_group": "Im-3m", "property": "the elastic constants, and the bulk, shear and Young's moduli", "method": {"name": "small strains, starting from the crystal as relaxed in MS2", "program": "VASP 6.6.1", "run_in": "MS2", "as_run": ["VASP strained the relaxed crystal, in MS2."], "in_general": "The cell is strained slightly along each independent direction, its atoms are relaxed, and the elastic constants are read from the stresses, in the ground state's own method and magnetic order. The moduli are Hill's means for a dense polycrystal at 0 K. They say how a perfect crystal gives at first, and nothing of when it yields or breaks. Our DFT code, VASP or ABINIT gives the forces and stresses, and our own scripts fit the constants to them. Outside our DFT code they also relax the atoms, and they correct VASP's stress for its cutoff."}, "notes": ["VASP strained the relaxed crystal, in MS2."], "caution": "Some of these results are doubtful; see the notes after them.", "values": {"bulk_modulus_in_GPa": 3.6, "shear_modulus_in_GPa": 1.3, "Young's_modulus_in_GPa": 3.5}, "structure": {"cell": {"a": 5.292}, "sites": [["K", "2a", 0, 0, 0]], "relaxed_in": "MS2", "starting_structure": "a measured one from the Crystallography Open Database"}, "notes_on_the_results": {"notes": ["Elastic constants in GPa (atoms relaxed under strains of about 2%): C₁₁ = 4.1, C₁₂ = 3.3, C₄₄ = 2.8.", "A polycrystal, by Hill's mean: bulk modulus 3.6 GPa, shear modulus 1.3 GPa, Young's modulus 3.5 GPa, Poisson's ratio 0.34. The crystal is so anisotropic that the mean is only a rough guide, since Reuss's and Voigt's bounds put the shear modulus between 0.8 and 1.8 GPa."]}, "run_times": {"this_calculation": ["The learned potential PET-OMat, finite-difference Hessian to precondition DFT's relaxation, 2 runs (1 atom): 1 s each on 4 vCPUs (AMD EPYC).", "VASP, MS2 relaxation in a fixed cell for the elastic constants, 2 runs (1 atom, 18×18×18 k-mesh, 1 step): 5.0 to 5.5 min each on 4 vCPUs.", "Together these used 42 vCPU-minutes."]}}